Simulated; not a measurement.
{"formula": "Ge2SiF8", "space_group": "C2/m", "property": "orbital make-up of the electronic states", "method": {"name": "r²SCAN+rVV10, with Löwdin's projections of the states", "program": "our DFT code", "known_error": "In our tests on 61 crystals, our DFT code and VASP agreed within 0.05 eV on a centre and 1 point on a share nine times in ten, but another choice of orbitals often changes a share by 10 to 60% of itself, and typically moves a centre by 0.1 eV, or by 0.3 for an early metal's d and 0.7 for a metal's p."}, "notes": ["Our DFT code projects the states on free atoms' orbitals, made orthogonal by Löwdin's method, and our own script averages over energy, so counts and shares are approximate.", "A shell's centre is the mean energy of the middle 80% of its filled states, over all its element's atoms, and its marks are the means around their 10% and 90% points. Its count includes its share of the bonds, so a formally empty shell has one too.", "What a shell has below the lowest energy that is counted, as in the 2s bands of N, O and F, is left out, so its count can be short.", "Energies are from the valence-band top, and states are counted down to −12 eV, or −17 for Ge 4s. A shell may have gaps between its marks, so its centre is a mean and needn't be a level. Weight in a distant band can pull a mark far out, and the centre too.", "The shares of the highest filled and the lowest empty state are means over any states that are degenerate with them. Those within 0.3 eV can differ, since a flatter band nearby can outweigh that state.", "The rest of the states lies in shells that aren't named, such as most elements' outer s, or in no orbital, as between the atoms.", "The remaining notes are on the crystal's structure and ground state.", "The gap of a halide in r²SCAN+rVV10 is typically 25 to 35% too narrow, by our tests."], "values": {"filled_shells": {"Ge 4s": {"electrons_per_atom": 1.8, "centre_eV": -3.51, "lower_mark_eV": -8.2, "upper_mark_eV": -0.2}, "Ge 4p": {"electrons_per_atom": 0.9, "centre_eV": -3.72, "lower_mark_eV": -6.5, "upper_mark_eV": -0.2}, "Si 3p": {"electrons_per_atom": 0.7, "centre_eV": -5.93, "lower_mark_eV": -7.0, "upper_mark_eV": -3.4}, "F 2p": {"electrons_per_atom": 5.6, "centre_eV": -3.86, "lower_mark_eV": -6.7, "upper_mark_eV": -2.2}}, "shares_within_0.3_eV_of_the_valence_band_top_percent": {"Ge 4s": 45, "F 2p": 35, "Ge 4p": 17, "Si 3p": 1, "the rest": 2}, "shares_within_0.3_eV_of_the_conduction_band_bottom_percent": {"Ge 4p": 79, "F 2p": 7, "Ge 4s": 2, "the rest": 12}, "shares_of_the_highest_filled_state_percent": {"Ge 4s": 42, "F 2p": 36, "Ge 4p": 19, "the rest": 2}, "shares_of_the_lowest_empty_state_percent": {"Ge 4p": 77, "F 2p": 6, "Ge 4s": 3, "the rest": 14}}, "structure": {"cell": {"a": 9.066, "b": 6.766, "c": 4.989, "beta": 105.77}, "sites": [["Ge", "4i", 0.3525, 0, 0.7327], ["Si", "2a", 0, 0, 0], ["F", "4i", 0.1136, 0, 0.7821], ["F", "4i", 0.3989, 0, 0.1208], ["F", "8j", 0.112, 0.1762, 0.1988]], "relaxed_in": "r²SCAN+rVV10", "starting_structure": "a calculated one from the Alexandria database"}, "ground_state": {"method": "r²SCAN+rVV10", "program": "our DFT code", "energy_above_hull_meV_per_atom": 30, "magnetic_order": "none"}, "run_times": {"this_property": ["Our DFT code, r²SCAN+rVV10 single point with density of states (11 atoms, 5×5×5 k-mesh, 1,452-point k-mesh for the density of states): 18 s on 16 vCPUs (AMD EPYC)."]}}